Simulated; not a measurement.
{"molecule": "SnBr", "what": "The cross section and rate for the ionisation of tin monobromide by electrons, with its polarisability, in the gas", "formula": "BrSn", "about": "Each species is calculated as one molecule in vacuum, in its lowest form found. Molecules are chosen to fill series, and some have never been made.", "series": ["The ions of MBr, in the gas", "The ions of SnX, in the gas", "The ions of SnHₙBr, in the gas", "The ions of SnMeₙBr, in the gas", "The ions of SnFₙBr, in the gas", "The ions of SnClₙBr, in the gas", "The ions of SnBrₙ, in the gas", "The ions of SnBrIₙ, in the gas"], "method": {"structure": "The lowest form found of the neutral, a doublet, from starts that the learned potential OrbMol-v2 proposed. It was relaxed in ωB97X-D3(BJ), in PySCF.", "cross_section": "The binary-encounter-Bethe (BEB) model of Kim and Rudd (Phys. Rev. A 50, 3954), a formula with no fitted constant, on the binding and kinetic energies of Hartree–Fock orbitals from PySCF 2.15.1. Those are in def2-TZVP. The level with the largest share (94%) of the orbital that ωB97X-D3(BJ)'s ion lacks is moved to ωB97M-V's vertical ionisation energy, as is any that lies above that, and the others keep Hartree–Fock's energies, which are often too deep. The rates depend strongly on those levels, so they're rougher than the peak. It's the total over all the ions that a collision gives, but leaves out excitation followed by autoionisation. Orbitals of like energies are listed together. Atoms beyond Ne have that basis uncontracted, and SBKJC core potentials, after Huo and Kim (Chem. Phys. Lett. 319, 576). Ionisation from those cores is left out.", "on_G₀W₀'s_levels": "The same sum, on ωB97X-D3(BJ)'s orbitals in that basis, with their binding energies from PySCF's G₀W₀ (density-fitted, by analytic continuation), and with no level moved. Each estimates a band of the photoelectron spectrum, without spin–orbit coupling, though beyond about 20 eV a real band often breaks up into satellites. Levels that DFT puts deeper than 40 eV only keep DFT's energies, and are marked so. A level's make-up is Löwdin's, in the free atoms' orbitals. Each spin has levels of its own, which only roughly stand for the ion's multiplets.", "dipole_and_polarisability": "ωB97M-V without its VV10 term, in PySCF, with all electrons in x2c-TZVPPall and diffuse functions. The polarisability is the electronic part alone, from the dipole in small static fields."}, "checks_against_measurements": ["On 13 measured peak cross sections of main-group molecules (etchants, CO2 and halides of Si, Ga, Ge and Sn), BEB on Hartree–Fock's levels is off by a mean of 1.54 Å² (20.6%), and it misses the limits that were set beforehand (20% in values, 50% in their differences, and 85% of those with the right sign). Its mean signed error is -9.8%, and its largest is 3.71 Å². Its differences between related molecules are 38% off, and 10 of the 11 that are clearly not zero have the right sign. On those 13, BEB on G₀W₀'s levels is off by 22.7%, and misses the limits too. On 7 more (alcohols, oxides of nitrogen and C2H2), which are too few to judge, the two are off by 12.5% and 20.6%, or 16.1% and 19.5% with a rough value for SiMe4.", "The rates, and the cross sections away from the peak, aren't checked.", "On 240 measured photoelectron bands up to 20 eV, of 50 small closed-shell molecules with no metal (matched in order), G₀W₀ is off by a mean of 0.24 eV (1.6%) and at most 1.0 eV, which passes the limit of 3% that was set beforehand. On 58 measured first bands of closed shells, many with heavy atoms, G₀W₀ is off by a mean of 0.15 eV (1.3%) and at most 0.5 eV, which passes the limit of 3% that was set beforehand. Radicals' aren't checked.", "On 16 measured polarisabilities (of hydrides, halides, three metallocenes and OsO4), ωB97M-V is off by a mean of 0.31 Å³ (3.6%), which passes the limit of 6% that was set beforehand, as do its trends. It had no case like this one, so this counts as unchecked."], "vertical_ionisation_energy_eV": {"ωB97M-V": 7.17, "PBE0-D3(BJ)": 7.17, "r²SCAN-D4": 7.21, "B2GP-PLYP-D3(BJ)": 7.1, "CCSD(T)": 7.15}, "Hartree–Fock_orbitals_[binding_eV,kinetic_eV,electrons]": [[7.3, 10.0, 1, "moved to the ionisation energy"], [10.3, 13.2, 1], [10.9, 14.7, 1], [11.1, 16.6, 3], [11.5, 16.1, 1], [14.9, 10.9, 1], [16.2, 9.5, 1], [27.4, 12.8, 2]], "BEB_cross_section_Å²": {"8 eV": 0.225, "10 eV": 0.749, "12 eV": 1.63, "15 eV": 3.39, "20 eV": 5.71, "30 eV": 8.03, "50 eV": 9.09, "70 eV": 8.77, "100 eV": 7.9, "200 eV": 5.62, "500 eV": 3.04, "1000 eV": 1.78}, "its_peak": {"eV": 50, "Å²": 9.09}, "BEB_rate_coefficient_for_Maxwellian_electrons_m³_per_s": {"kT = 2 eV": {"value": 9.7e-16, "with_the_methods'_highest_and_lowest_ionisation_energies": [9.5e-16, 1e-15]}, "kT = 3 eV": {"value": 5.1e-15, "with_the_methods'_highest_and_lowest_ionisation_energies": [5.1e-15, 5.3e-15]}, "kT = 5 eV": {"value": 2.4e-14, "with_the_methods'_highest_and_lowest_ionisation_energies": [2.3e-14, 2.4e-14]}, "kT = 10 eV": {"value": 9e-14, "with_the_methods'_highest_and_lowest_ionisation_energies": [9e-14, 9.1e-14]}}, "on_G₀W₀'s_levels": {"G₀W₀_levels_[binding_eV,kinetic_eV,electrons,make-up]": [[7.1, 10.2, 1, "86% Sn 5p"], [10.4, 14.3, 1, "50% Br 4p, 29% Sn 5s"], [10.7, 16.7, 3, "93% Br 4p"], [10.8, 15.7, 2, "73% Br 4p"], [14.4, 10.2, 1, "63% Sn 5s, 32% Br 4p"], [15.1, 9.5, 1, "71% Sn 5s, 24% Br 4p"], [23.5, 13.0, 2, "89% Br 4s"]], "BEB_cross_section_Å²": {"8 eV": 0.257, "10 eV": 0.791, "12 eV": 1.87, "15 eV": 3.72, "20 eV": 6.18, "30 eV": 8.64, "50 eV": 9.69, "70 eV": 9.32, "100 eV": 8.36, "200 eV": 5.93, "500 eV": 3.19, "1000 eV": 1.87}, "its_peak": {"eV": 50, "Å²": 9.69}, "BEB_rate_coefficient_for_Maxwellian_electrons_m³_per_s": {"kT = 2 eV": 1.1e-15, "kT = 3 eV": 5.7e-15, "kT = 5 eV": 2.6e-14, "kT = 10 eV": 9.7e-14}, "agreement": "Its first level, at 7.08 eV, is 1% above ωB97M-V's vertical ionisation energy without its spin–orbit shift. Its peak is 7% above that on Hartree–Fock's levels, and its rate at kT = 3 eV is 10% above theirs."}, "in_ωB97M-V": {"dipole_moment_D": 2.48, "mean_polarisability_Å³": 11.1}, "atoms_in_ωB97X-D3(BJ)_Å": "Sn 0.000 0.000 0.000; Br -0.220 -2.469 0.264", "run_times": ["ωB97X-D3(BJ) relaxations of a neutral species, with its vibrations, and its single points in four functionals and with spin–orbit coupling, and its ions at that structure, its Hartree–Fock orbitals and its dipole in small fields, in PySCF (2 atoms): 176 s on 4 vCPUs (Intel Xeon).", "ωB97X-D3(BJ) single points of a neutral and its cation, with the neutral's Hartree–Fock orbitals and G0W0 levels, in PySCF (2 atoms): 31 s on 4 vCPUs (Intel Xeon)."]}